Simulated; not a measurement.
{"formula": "BaSr3Pd", "space_group": "Pm-3m", "property": "plasma frequency and Fermi velocity", "method": {"name": "r²SCAN", "program": "The DFT code and BoltzTraP2 26.3.1", "known_error": "In our tests on 28 metals, its plasma frequencies missed the measured ones by 13% in the median and were mostly too high, most of all in the magnets Fe and FeSn, at 1.7 and 2.6 times the measured."}, "notes": ["BoltzTraP2 interpolated the bands from 240 irreducible k-points. The sums over the Fermi surface are at 300 K, without spin–orbit coupling. The plasma frequency is Drude's, unscreened. All electrons are taken to have one mean free path λ, which isn't calculated. Correlations that make electrons heavier are left out.", "These are the figures of the magnetic order that is given, and can change much with that order."], "caution": "The crystal's structure or ground state is in some doubt; see the notes after the results.", "structure": {"cell": {"a": 6.154}, "sites": [["Ba", "1a", 0, 0, 0], ["Sr", "3c", 0, 0.5, 0.5], ["Pd", "1b", 0.5, 0.5, 0.5]], "relaxed_in": "r²SCAN", "starting_structure": "a calculated one from the Open Quantum Materials Database"}, "values": {"plasma_frequency_eV": 2.65, "rms_fermi_velocity_1e5_m_per_s": 4.69, "resistivity_times_mean_free_path_1e-16_ohm_m2": 34.0, "spin_polarisation_of_current_percent": -30}, "ground_state": {"method": "r²SCAN", "program": "dft", "energy_above_hull_meV_per_atom": 23, "magnetic_order": "ferromagnetic"}, "notes_on_the_results": {"notes": ["The mean plasma frequency is 1.57 eV for the majority spin and 2.14 eV for the minority spin, which add in squares. In these sums the two spins have 0.19 and 0.39 states per eV and atom, with root-mean-square velocities of 4.88 and 4.60 × 10⁵ m/s. With one relaxation time, the current's spin polarisation is 30%, in favour of the minority spin.", "The remaining notes are on the crystal's structure and ground state.", "Another structure of this formula, one from OQMD in space group I4mm, lies 20 meV per atom below the crystal.", "DFT often gives a metal weak moments that the real one lacks, so this one's may not be real."]}, "run_times": {"this_property": ["r²SCAN single point with band energies, 2 runs (5 atoms, 500 k-points, spin-polarised): 43 s (bands at 28 k-points) and 56 s (bands at 56 k-points) on 4 vCPUs (Intel Xeon).", "r²SCAN single point with band energies, 5 runs (5 atoms, 500 k-points, spin-polarised): from 8 s (bands at 240 k-points) to 41 s (bands at 320 k-points) on 16 vCPUs, summing to 1.8 min.", "BoltzTraP2, band interpolation and Boltzmann transport, 4 runs (5 atoms, 9 bands): from 4 s (28 irreducible k-points) to 7 s (240 irreducible k-points) on 4 vCPUs (AMD EPYC), summing to 22 s.", "Together these used 37 vCPU-minutes."]}}